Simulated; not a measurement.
{"formula": "HgC10N2H8Br2", "space_group": "Cmmm", "property": "electric field gradients and quadrupole couplings", "method": {"name": "r²SCAN+rVV10", "program": "dft", "known_error": "These runs use's own PAW data, which differ from the ground state's."}, "notes": ["The gradients are for atoms at rest. Vzz is the tensor's principal value of largest size. A coupling is the size of eQVzz/h, for the isotope's tabulated quadrupole moment Q (Stone, IAEA, INDC(NDS)-0833, 2021). A site's number counts its element's sites in the structure's order.", "Spin–orbit coupling is left out, which can move the gradients at and beside Hg. In our tests it moved some heavy elements' by next to nothing, and Bi's in Bi₂Se₃ by over half.", "We haven't compared a gradient at Hg with measurement, so the known error doesn't cover it.", "Our tests had no ²H, and no ¹⁴N in a molecule. Where water or a CH₃, NH₃ or NH₄ group turns, a measured coupling is an average, and can be far smaller.", "The remaining notes are on the crystal's structure and ground state.", "The gap in r²SCAN+rVV10 is typically 20 to 30% too narrow, by our tests."], "values": {"sites": {"N": {"Vzz_1e21_V_per_m2": -5.36, "asymmetry": 0.26, "isotope": "14N", "quadrupole_coupling_size_MHz": 2.65, "highest_NQR_line_MHz": 2.16}, "H1": {"Vzz_1e21_V_per_m2": 2.69, "asymmetry": 0.1, "isotope": "2H", "quadrupole_coupling_size_MHz": 0.186, "highest_NQR_line_MHz": 0.144}, "H2": {"Vzz_1e21_V_per_m2": 2.69, "asymmetry": 0.1, "isotope": "2H", "quadrupole_coupling_size_MHz": 0.186, "highest_NQR_line_MHz": 0.144}, "Hg": {"Vzz_1e21_V_per_m2": -27.6, "asymmetry": 0.26, "Vzz_axis": "along a (towards a neighbouring N)", "isotope": "201Hg", "quadrupole_coupling_size_MHz": 259, "highest_NQR_line_MHz": 131}, "C1": {"Vzz_1e21_V_per_m2": 3.58, "asymmetry": 0.34}, "C2": {"Vzz_1e21_V_per_m2": 3.3, "asymmetry": 0.12}, "C3": {"Vzz_1e21_V_per_m2": 3.29, "asymmetry": 0.79}, "Br": {"Vzz_1e21_V_per_m2": -14.0, "asymmetry": 0.41, "isotope": "79Br", "quadrupole_coupling_size_MHz": 104, "highest_NQR_line_MHz": 53.6}}}, "structure": {"cell": {"a": 11.62, "b": 12.635, "c": 3.869}, "sites": [["N", "4g", 0.1966, 0, 0], ["H", "8p", 0.0846, 0.3289, 0], ["H", "8p", 0.203, 0.1625, 0], ["Hg", "2a", 0, 0, 0], ["C", "4g", 0.4364, 0, 0], ["C", "8p", 0.1263, 0.4055, 0], ["C", "8p", 0.2452, 0.4088, 0], ["Br", "4j", 0, 0.1703, 0.5]], "relaxed_in": "r²SCAN+rVV10", "starting_structure": "a measured one from the Crystallography Open Database"}, "ground_state": {"method": "r²SCAN+rVV10", "program": "dft", "energy_above_hull_meV_per_atom": 251, "magnetic_order": "none"}, "run_times": {"this_property": ["r²SCAN+rVV10 single point with electric field gradients (23 atoms, 150 k-points): 26 s on 4 vCPUs (Intel Xeon)."]}}